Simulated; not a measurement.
{"fragment": "CF", "formula": "CF", "covered_by": "N*, 6 in the cell, or 5.9 a nm²", "face": "Ru(0001)", "about": "Part of a network of reactions for the thermal atomic layer deposition of Ru on itself. The slab was cut from the crystal at rev-vdW-DF2's lattice (a = 2.711, c = 4.276 Å), and is 6.4 Å thick, with its lowest 50% of atoms held. In rev-vdW-DF2's tests of this slab with Cl, CO and an adatom, a finer k-mesh than the energies' moved an energy of adsorption by up to 0.01 eV (0.5%), a wider cell (where the site was the same) by 0.01 eV (0.6%), and more held layers by 0.07 eV (3.3%), where the percentages are of those energies' mean size.", "method": "Plane-wave PAW DFT in our DFT code. rev-vdW-DF2 made the structures and vibrations, from starts that learned potentials proposed, and r²SCAN+rVV10, optB88-vdW and RPBE are single points on those structures. optB88-vdW is close kin to rev-vdW-DF2, so their agreement shows little. RPBE has no dispersion, so it binds large fragments too weakly, to the slab and to each other. A star marks what is adsorbed. Energies are electronic, with no zero-point energy unless they say so. PET-MAD ran with D3 dispersion. The slab is Ru64, with its lowest 32 atoms held, in a cell of 1.02 nm² by 22.5 Å, with a dipole correction. Its k-mesh is 2×2 shifted for structures and 3×3 shifted for energies, which are extrapolated from a Gaussian smearing of 0.2 eV. Each energy had a search for lower electronic states. rev-vdW-DF2's also tested for a magnet, and the other methods have spin only where it found one. In a bond or a structure the slab's atoms are marked (s) and the layer's (l), and z is from the slab's highest atom under the layer alone. Atoms count as bonded within 1.22 times the sum of their covalent radii plus 0.1 Å, and hollows of different stacking aren't told apart. Wavenumbers are with the slab held still, so by the reduced mass the stretch of a bond to one of its atoms is too low, by up to about half where that atom is much the lighter. The layer is held still too, so the stretch of a heavy atom's bond to one of its light atoms can be several times too low. The layer's copies are spectators, and whatever the equation names is added to them. Every structure has that same count, which stay whole on the slab but are arranged anew, and its energy is taken against the layer alone, as its own search arranged it, which needn't be the lowest way. What is added can squeeze the spectators into the rest of a small cell, which can cost more than on a wide face at this coverage. Only a metal atom that is added, bare or in a complex, may bond to spectators, and not if one of its ligands is their like. Any other bond to one counts as another species, and so as another step. Whether such a layer would form, or last at a process's temperature, isn't tested here.", "the_layer_alone_in_rev-vdW-DF2": {"copies_by_their_bonds": {"N to 3 Ru": 6}}, "known_errors": ["Against 9 binding energies of H, O and small molecules on Ru, Rh and Ir, derived from measurements, the mean absolute error was 0.33 eV (29% of the mean size) in rev-vdW-DF2, 0.49 (43%) in r²SCAN+rVV10, 0.33 (29%) in optB88-vdW and 0.29 (25%) in RPBE. In rev-vdW-DF2, all of them were too strong. RPBE's error is mostly that of NH₃ and two alkanes, which it binds too weakly or not at all. In rev-vdW-DF2, 7 differences between them of over 0.2 eV (0.61 on average) were 25% off, and 100% had the right sign. So rev-vdW-DF2 missed our pass mark (0.2 eV and 25%, with differences under 50% off and 85% right in sign). Trends between faces are barely tested. No measured case had a halogen, a precursor or a large ligand, or was on Mo or a compound.", "That check is of clean faces. Among spectators only two values were checked, water's binding among O on Ru and CO's barrier to burning among O on Rh (with 0.44 of a layer, against the measured 0.5), and the mean absolute error was 0.18 eV (20% of the mean size) in rev-vdW-DF2, 0.33 (37%) in r²SCAN+rVV10, 0.18 (21%) in optB88-vdW and 0.27 (30%) in RPBE. These are too few for a pass.", "A lower arrangement may exist. A fragment that is no step's reactant has seldom had such a start.", "Of 161 random states and tops on covered faces, a search twice as long from another seed found one lower by over 0.1 eV for 29 (18%), by 1.12 eV at most, and only a higher one for 25. It found one for 1 of the 2 that had none.", "In 14 random cases with no spin in the narrower cells, VASP's r²SCAN+rVV10 gave the saddles' heights over their two ends within 0.008 eV of this program's on average (1.0% of their mean size), and 0.04 eV at worst."], "search": "The learned potential PET-MAD relaxed 72 starts, and then 32 changes to the lowest. Some were set aside, as it bonded to a spectator (15 starts). Another learned potential relaxed the lowest again. DFT relaxed 3 of the proposed structures.", "reaction": "CH4(g) + HF(g) → CF* + 2.5 H2(g)", "its_energy_eV": {"covered": {"rev-vdW-DF2": 1.57, "r²SCAN+rVV10": 1.7, "optB88-vdW": 1.61, "RPBE": 2.1, "range": "0.53 eV, 30% of their mean size (0.13 eV without RPBE)", "signs": "agree"}, "clean": {"rev-vdW-DF2": 1.04, "r²SCAN+rVV10": 1.12, "optB88-vdW": 1.06, "RPBE": 1.57}}, "rise_from_the_clean_face_eV": {"rev-vdW-DF2": 0.53, "r²SCAN+rVV10": 0.58, "optB88-vdW": 0.55, "RPBE": 0.53, "range": "0.05 eV, 9% of their mean size (0.05 eV without RPBE)", "signs": "agree"}, "in_rev-vdW-DF2": {"bonded": "C to 3 Ru", "bonded_on_the_clean_face": "C to 3 Ru", "bonds_to_the_slab_Å": {"C1–Ru(s)": [2.01, 2.02, 2.03]}, "own_bonds_Å": {"C1–F2": 1.32}, "bader_charge_e": -0.4, "bader_charges_e": {"C1": 0.22, "F2": -0.61}, "work_function_eV": {"the_layer_alone": 5.84, "with_it": 5.91}, "wavenumbers_cm-1": "146 147 383 413 424 1185", "to_the_nearest_spectators_Å": ["C1–N(l) 3.17", "C1–N(l) 3.18", "C1–N(l) 4.13"], "structure_Å": "C1 0.00 0.00 1.31; F2 0.02 0.00 2.63; Ru(s) 0.01 -1.55 -0.01; Ru(s) -1.38 0.67 0.00; Ru(s) 1.24 0.79 -0.05; N(l) 0.12 -3.15 1.07; N(l) -2.83 1.44 1.06; N(l) 4.03 -0.83 0.96"}, "run_times": ["a search for a fragment's layers with the learned potential PET-MAD (84 atoms): 798 s on 16 vCPUs (AMD EPYC).", "anneals by molecular dynamics, and relaxations with a learned potential, and not DFT (70 atoms): 89 s on one shared H100.", "relaxations with a learned potential, and not DFT, 2 runs (70 to 72 atoms): 1 s each on one shared H100.", "rev-vdW-DF2 relaxation of a slab in our DFT code, 7 runs (70 to 72 atoms): 25 to 112 s each on 16 vCPUs (AMD EPYC, Intel Xeon).", "rev-vdW-DF2 single point on a slab in our DFT code, with a search for lower electronic states, 3 runs (70 to 72 atoms): 19 to 317 s each on 16 vCPUs (AMD EPYC).", "a search for a fragment's poses with the learned potential PET-MAD (66 atoms): 80 s on 16 vCPUs (AMD EPYC).", "a search for a fragment's poses among spectators with the learned potential PET-MAD (72 atoms): 174 s on 16 vCPUs (AMD EPYC).", "r²SCAN+rVV10 single point on a slab in our DFT code, with a search for lower electronic states, 2 runs (70 to 72 atoms): 133 to 191 s each on 16 vCPUs (AMD EPYC, Intel Xeon).", "optB88-vdW single point on a slab in our DFT code, with a search for lower electronic states, 2 runs (70 to 72 atoms): 35 to 121 s each on 16 vCPUs (AMD EPYC, Intel Xeon).", "RPBE single point on a slab in our DFT code, with a search for lower electronic states, 2 runs (70 to 72 atoms): 33 to 119 s each on 16 vCPUs (AMD EPYC, Intel Xeon).", "rev-vdW-DF2 force constants of an adsorbate by finite differences in our DFT code (72 atoms): 162 s on 16 vCPUs (Intel Xeon)."]}